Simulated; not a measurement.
{"formula": "Au2Sb", "space_group": "Cmcm", "property": "optical response and colour of a metal", "method": {"name": "r²SCAN", "program": "dft", "known_error": "In our tests on 21 metals, its reflectance near 633 nm missed the measured one by 4 percentage points in the median, but by 19 to 28 in copper, TiN and AuAl₂, and in an earlier test by 38 in VN."}, "notes": ["The spectrum is that of independent particles, without local fields or spin–orbit coupling. The free electrons' damping isn't calculated, but taken as 0.1 eV. The transitions between bands are smeared by 0.1 eV, and their lifetimes, which would smooth peaks and dips, are left out.", "A reflectance is a flat surface's at normal incidence, and the colour is that of its mirror reflection in daylight. They and ε are means over polarisations. The film is free-standing and has that mean ε, and the sunlight is AM1.5G. The sphere is far smaller than the wavelength, and a value for a range is a mean over photon energy.", "r²SCAN puts the filled d bands of Au too high, so any transitions from them begin too low, in a true metal by some tenths of an eV.", "The lowest plasmon is taken as the first energy at which ε₁ rises through zero with an ε₂ under 2, or under 5 if that zero is sharp. The strongest peak of energy loss can lie far higher. Over 8 eV ε₁ often grazes zero, so the plasmon can be many eV wide, and another zero could have counted. Its energy hasn't been tested against measurement."], "values": {"unscreened_plasma_energy_of_free_electrons_eV": 6.82, "least_unscreened_plasma_energy_over_polarisations_eV": 6.33, "polarisation_of_plasmon_and_onset": "along c", "lowest_plasmon_eV": 12.14, "interband_onset_eV": null, "reflectance_percent": {"450 nm": 64, "550 nm": 72, "633 nm": 77, "650 nm": 77}, "permittivity_at_633_nm": {"ε1": -22, "ε2": 21}, "interband_ε2": {"0.5 eV": 98, "0.75 eV": 75, "1 eV": 52, "1.25 eV": 34, "1.5 eV": 30, "2 eV": 19, "3 eV": 12, "5 eV": 4.9}, "plasmonic_quality_−ε1/ε2_at_633_nm": 1.0, "colour_CIELAB": {"L*": 88, "a*": 1, "b*": 7, "C*": 7}, "sunlight_absorbed_by_an_opaque_piece_percent": 24, "daylight_through_a_10_nm_film_percent": 22, "width_of_hyperbolic_range_eV": 0.0, "absorption_of_a_small_sphere_in_water_um2_per_um3": {"400 to 700 nm": 14, "700 to 1350 nm": 2.7}, "mean_interband_ε2_from_800_to_2500_nm": 55}, "structure": {"cell": {"a": 3.727, "b": 11.815, "c": 5.676}, "sites": [["Au", "4a", 0, 0, 0], ["Au", "4c", 0, 0.3488, 0.25], ["Sb", "4c", 0, 0.6676, 0.25]], "relaxed_in": "r²SCAN", "starting_structure": "a calculated one from the Alexandria database"}, "ground_state": {"method": "r²SCAN", "program": "dft", "energy_above_hull_meV_per_atom": 71, "magnetic_order": "none"}, "notes_on_the_results": {"notes": ["The free electrons' plasma energy is 6.82 eV (7.0 along a, 6.3 along b and 7.1 along c). The plasmon is given for light polarised along c, where the crystal conducts best. With the transitions between bands, the lowest plasmon lies at 12.14 eV, where that polarisation's ε₁ rises through zero and ε₂, with the free electrons' part, is 1.4.", "For light polarised along c, the ε₂ of the transitions between bands is already over 1 at 0.3 eV, the lowest energy that is looked at, so no onset is given. A clear window, in which it stays under 1 just above the plasmon, is looked for only where the plasmon lies under 5 eV.", "At 633 nm, depending on the polarisation, it reflects 79% along a, 75% along b and 76% along c, a contrast of 4 points.", "The absorption of a small sphere of it in water has no strong, clear peak between 0.5 and 5 eV, but rises to 110 μm² per μm³ by 5 eV. The sphere's plasmon needs ε₁ near −3.5 and a small ε₂.", "The remaining notes are on the crystal's structure and ground state.", "Another structure of this formula, one from Alexandria in space group Pnma, lies 31 meV per atom below the crystal."]}, "run_times": {"this_property": ["r²SCAN single point with independent-particle optics (6 atoms, 480 k-points, 240-point k-mesh for the optics, 93 bands, k·p interpolation between the k-points): 57 s on 4 vCPUs (AMD EPYC)."]}}